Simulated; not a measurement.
{"formula": "SrHfO3", "space_group": "Pnma", "property": "self-trapping of a carrier as a small polaron", "of": {"carrier": "electron"}, "method": {"name": "r²SCAN supercell at one k-point, searched from several distortions in PBEsol, with the carrier's self-interaction avoided by taking its energy from an orbital of the distorted, neutral cell and its forces from a run with a twentieth of it", "program": "VASP 6.6.1, with our DFT code for the permittivities", "known_error": "In 34 cases in oxides and halides, of which only three were free holes, it agreed with measurement on whether a carrier traps itself."}, "notes": ["A starting distortion around a single atom was calculated for Hf, and for no other element.", "The values leave out spin–orbit coupling.", "The remaining notes are on the crystal's structure and ground state.", "The gap in r²SCAN is typically 20 to 30% too narrow, by our tests.", "With spin–orbit coupling a gap in r²SCAN is usually too narrow, so it needn't be nearer the real one than the gap without."], "structure": {"cell": {"a": 5.798, "b": 8.164, "c": 5.768}, "sites": [["Sr", "4c", 0.0264, 0.25, 0.4943], ["Hf", "4a", 0, 0, 0], ["O", "4c", 0.4849, 0.25, 0.5694], ["O", "8d", 0.2176, 0.5365, 0.7175]], "relaxed_in": "r²SCAN", "starting_structure": "a calculated one from the Materials Project"}, "values": {"trapping_energy_eV": 0.0}, "ground_state": {"method": "r²SCAN", "program": "our DFT code", "energy_above_hull_meV_per_atom": 0, "magnetic_order": "none"}, "notes_on_the_results": {"notes": ["The supercell has 80 atoms, and its images lie 11.5 Å apart. In that cell, at one mean-value k-point, away from Γ, VASP relaxed two starting distortions with PBEsol, in which none bound the electron, and then the likeliest of them with r²SCAN. In r²SCAN, at that k-point, the undistorted cell's lowest empty orbital is 88% on Hf and 9% on Sr, counting only what lies within spheres about the atoms, which would miss much of it if it is s-like.", "No self-trapped electron was found. From the likeliest starting structure it spread too far to count as localised in both functionals, even when the forces that it exerts on the atoms were artificially increased. So the trapping energy is given as 0. A large polaron, wider than the cell, isn't ruled out."]}, "run_times": {"this_property": ["Our DFT code, r²SCAN single point (20 atoms, 36 k-points): 7 s on 4 vCPUs (AMD EPYC 9R45).", "Our DFT code, r²SCAN DFPT Γ-point phonons, permittivity and Born charges with their ground state (20 atoms, 36 k-points, further k-points of its own for the field's response): 66 s on 16 vCPUs (AMD EPYC).", "pydefect, finite-size charge corrections, 2 runs: 2 to 5 s each on 4 vCPUs."]}}